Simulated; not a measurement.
{"formula": "YAgF4", "space_group": "I4_1md", "property": "refractive index and optical absorption", "method": {"name": "r²SCAN by independent particles, moved to HSE06's gap, without excitons, local fields, phonons or spin–orbit coupling", "program": "dft", "known_error": "In our tests on 54 crystals with direct gaps over 1.2 eV, it missed the refractive index measured below the gap by 3% on average, while Abbe numbers were about a quarter too high, and absorption near the edge was often only half the measured."}, "notes": ["The onsets rest on HSE06's gap, which is too narrow in such halides, and leave out excitons, which lower a real edge and so take back part of that error. In our tests on five, that gap lay from 1.5 eV under the measured edge of absorption to 0.3 above it.", "The remaining notes are on the crystal's structure and ground state.", "r²SCAN puts Cu's and Ag's filled d levels too high, so such a compound's gap is typically 1 to 2 eV too narrow, and can close."], "caution": "The crystal's structure or ground state is in some doubt; see the notes after the results.", "values": {"refractive_index_at_long_wavelengths": 1.51, "electronic_permittivity": 2.28, "refractive_index_at_589_nm": 1.52, "refractive_index_at_589_nm_by_polarisation": {"across c": 1.51, "along c": 1.54}, "birefringence_at_long_wavelengths": 0.021, "birefringence_at_589_nm": 0.021, "abbe_number": 64, "onset_of_direct_absorption_at_1_per_μm_eV": 5.02, "onset_above_band_gap_eV": 0.76, "onset_of_direct_absorption_at_10_per_μm_eV": 7.46, "direct_absorption_at_589_nm_per_μm": 0, "efficiency_of_an_ideal_solar_cell_0.5_μm_thick_by_direct_absorption_percent": 0.0}, "structure": {"cell": {"a": 7.39, "c": 7.483}, "sites": [["Ag", "4a", 0, 0, 0], ["Y", "4a", 0, 0, 0.4875], ["F", "8b", 0, 0.1977, 0.2816], ["F", "8b", 0, 0.2017, 0.709]], "relaxed_in": "r²SCAN", "starting_structure": "a calculated one from the Alexandria database"}, "ground_state": {"method": "r²SCAN", "program": "dft", "energy_above_hull_meV_per_atom": 135, "magnetic_order": "none"}, "notes_on_the_results": {"notes": ["Every transition is moved up by 1.47 eV, which makes the least direct gap 4.26 eV, as in HSE06. That is also its band gap.", "The transition across r²SCAN's least direct gap, at Γ, is forbidden or nearly so: its Kane energy 2|p|²/m is under 0.01 eV. No transition at that point up to 3.0 eV higher has a mean Kane energy of 1 eV.", "Direct absorption that is under 1 per μm, but can still matter in a thick piece, begins at the least direct gap of 4.26 eV.", "Some polarisation reaches 1 per μm at 4.85 eV, and at 5.07 eV all of them do, a spread of 0.22 eV. By axis, it is first reached at 5.07 eV across c and 4.85 eV along c.", "Up to 11 eV, the mean ε₂, smoothed by 0.1 eV, has a peak of 0.63 at 7.6 eV.", "The remaining notes are on the crystal's structure and ground state.", "The crystal lies 135 meV per atom above another structure of this formula, one built by analogy with a form of KGdF₄, in space group Pnma."]}, "run_times": {"this_property": ["HSE06 single point with band energies (12 atoms, 45 k-points, bands at 5 k-points): 33 s on 16 vCPUs (Intel Xeon).", "r²SCAN single point with independent-particle optics (12 atoms, 5×5×5 k-mesh, 110 bands, k·p interpolation between the k-points): 71 s on 4 vCPUs (Intel Xeon).", "r²SCAN single point with independent-particle optics (12 atoms, 5×5×5 k-mesh, 1 k-point for the optics, 31 empty bands): 26 s on 4 vCPUs (Intel Xeon).", "Together these used 15 vCPU-minutes."]}}